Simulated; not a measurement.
{"formula": "Sc4Pt2AgAu", "space_group": "R-3m", "property": "electric field gradients and quadrupole couplings", "method": {"name": "r²SCAN", "program": "dft", "known_error": "These runs use's own PAW data, which differ from the ground state's."}, "notes": ["The gradients are for atoms at rest. Vzz is the tensor's principal value of largest size. A coupling is the size of eQVzz/h, for the isotope's tabulated quadrupole moment Q (Stone, IAEA, INDC(NDS)-0833, 2021). A site's number counts its element's sites in the structure's order.", "Spin–orbit coupling is left out, which can move the gradients at and beside Pt and Au. In our tests it moved some heavy elements' by next to nothing, and Bi's in Bi₂Se₃ by over half.", "We haven't compared a gradient at Pt with measurement, so the known error doesn't cover it."], "caution": "Some of these results are doubtful; see the notes after them.", "values": {"sites": {"Sc1": {"Vzz_1e21_V_per_m2": 0.4, "asymmetry": 0.0, "isotope": "45Sc", "quadrupole_coupling_size_MHz": 2.14, "highest_NQR_line_MHz": 0.458}, "Sc2": {"Vzz_1e21_V_per_m2": -0.37, "asymmetry": 0.0, "isotope": "45Sc", "quadrupole_coupling_size_MHz": 1.96, "highest_NQR_line_MHz": 0.42}, "Pt": {"Vzz_1e21_V_per_m2": 0.6, "asymmetry": 0.0}, "Ag": {"Vzz_1e21_V_per_m2": -0.97, "asymmetry": 0.0}, "Au": {"Vzz_1e21_V_per_m2": 1.42, "asymmetry": 0.0, "Vzz_axis": "along c (towards a neighbouring Sc)", "isotope": "197Au", "quadrupole_coupling_size_MHz": 18.8, "highest_NQR_line_MHz": 9.38}}}, "structure": {"cell": {"a": 4.71, "c": 23.181}, "sites": [["Sc", "6c", 0, 0, 0.1258], ["Sc", "6c", 0, 0, 0.376], ["Pt", "6c", 0, 0, 0.2537], ["Ag", "3a", 0, 0, 0], ["Au", "3b", 0, 0, 0.5]], "relaxed_in": "r²SCAN", "starting_structure": "a calculated one from the Alexandria database"}, "ground_state": {"method": "r²SCAN", "program": "dft", "energy_above_hull_meV_per_atom": 12, "magnetic_order": "none"}, "notes_on_the_results": {"notes": ["By Löwdin's projections in the DFT code, Au's d orbitals hold 9.59 electrons, and dxy + dx²−y² − (dxz + dyz)/2 − dz² is −0.01, with z along the axis of Vzz. These counts move charge from anions to cations, so they compare only between sites with like neighbours, and to about 0.03 electron. A positive imbalance makes Vzz more positive, but uneven p orbitals, which aren't counted, often outweigh it.", "The gradient at Pt is what is left of large parts that cancel.", "The gradient at Au is less sure than the known error says. Those of linear gold(I) were 11 to 38% too small, and those of square-planar gold(III) up to 1.9 mm/s off, most of all where the measured one is near zero.", "At Sc1, Sc2, Pt and Ag, a coarser mesh of k-points may change the gradient by up to a quarter, or by 0.04 × 10²¹ V/m² where it is small."]}, "run_times": {"this_property": ["r²SCAN single point with electric field gradients (8 atoms, 2,916 k-points): 40 s on 4 vCPUs (Intel Xeon).", "r²SCAN single point with electric field gradients on a coarser k-mesh as a check (8 atoms, 1,372 k-points): 33 s on 4 vCPUs (Intel Xeon).", "r²SCAN single point (8 atoms, 784 k-points): 21 s on 4 vCPUs (AMD EPYC).", "Together these used 6.3 vCPU-minutes."]}}